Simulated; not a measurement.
{"formula": "LiPb2InI6", "space_group": "R3", "property": "Bader charges", "method": {"name": "r²SCAN+rVV10, with Bader's analysis of the density", "program": "our DFT code", "known_error": "In our tests on over 100 crystals, our DFT code's and VASP's mean charges of an element differed by 0.01 e in the median, and by about 0.3 e at most, in perchlorates, where our DFT code's match a calculation with all the electrons."}, "notes": ["A Bader charge is not an oxidation state: in a salt it's usually smaller, and in an alloy it also counts how the atoms share the space.", "Our own script averages the atoms' charges, and gives any maximum of the density on a bond between two like atoms of a non-metal or metalloid to those atoms.", "The values leave out spin–orbit coupling.", "The remaining notes are on the crystal's structure and ground state.", "Without spin–orbit coupling, the gap in r²SCAN+rVV10 of a compound of Pb, Bi or Po can be far wider than the real one, as it is in PbTe and Bi₂Te₃.", "With spin–orbit coupling a gap in r²SCAN+rVV10 is usually too narrow, so it needn't be nearer the real one than the gap without."], "structure": {"cell": {"a": 7.939, "c": 22.209}, "sites": [["Li", "3a", 0, 0, 0], ["Pb", "3a", 0, 0, 0.1835], ["Pb", "3a", 0, 0, 0.6724], ["In", "3a", 0, 0, 0.4902], ["I", "9b", 0.0194, 0.351, 0.5906], ["I", "9b", 0.0399, 0.6838, 0.749]], "relaxed_in": "r²SCAN+rVV10", "starting_structure": "a calculated one from the Alexandria database"}, "values": {"mean_charges_e": {"Li": 0.91, "Pb": 1.02, "In": 0.63, "I": -0.6}, "mean_basin_volumes_Å3": {"Li": 4.3, "Pb": 27.1, "In": 31.1, "I": 51.4}}, "ground_state": {"method": "r²SCAN+rVV10", "program": "our DFT code", "energy_above_hull_meV_per_atom": 55, "magnetic_order": "none"}, "run_times": {"this_property": ["Our DFT code, r²SCAN+rVV10 single point with Bader charges (10 atoms, 100 k-points): 69 s on 4 vCPUs (Intel Xeon)."]}}